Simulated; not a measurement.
{"formula": "Lu2Mo3O12", "space_group": "Pbcn", "property": "point defect", "of": {"defect": "F on O's site", "site": ["O", "8d", 0.2364, 0.3216, 0.4826]}, "method": {"name": "r²SCAN supercell at one k-point, searched from several starting structures in PBEsol, corrected for its size, and set against HSE06's band edges", "program": "VASP 6.6.1, with our DFT code for the band edges and the permittivity, and pydefect 0.10.1 for the correction"}, "notes": ["Each charge's spin was chosen at a k-point that splits degenerate levels, and in PBEsol unless another came close there, so a higher one may be the true one. Only the nearest neighbours are listed, so longer bonds may be left out. In such a compound of Mo, HSE06's gap may be too wide as well as too narrow, and the levels' depths err with it. The edges' error also passes into the formation energies of charged states, and of those with a shallow or localised carrier.", "The remaining notes are on the crystal's structure and ground state.", "In a wide-gap oxide of Ti, V, Nb, Ta, Mo or W, the gap in r²SCAN is typically 0 to 15% below the measured edge of absorption, by our tests."], "caution": "Some of these results are doubtful; see the notes after them.", "values": {"host_band_gap_eV": 5.49, "stable_charges": [1, 0], "further_charges_may_be_stable": true, "transition_levels": [{"charges": "+1/0", "above_valence_band_eV": 4.07, "below_conduction_band_eV": 1.41}], "formation_energy_with_fermi_level_at_valence_band_top_eV": {"+1": -2.12, "0": 1.95}, "formation_energy_with_fermi_level_in_mid_gap_eV": 0.62, "growth_for_these_energies": {"favours_the_defect": "most", "chemical_potentials_from_elements_at_0_K_eV": {"F": -3.53, "O": -2.12}, "in_equilibrium_with": ["solid MoO₂ from the Materials Project", "solid LuMoO₄F (structure by analogy)"]}, "unpaired_electrons": {"+1": 0, "0": 1}, "capture_of_a_carrier": {"charge_before": 0, "captures": "hole", "zero_phonon_line_eV": 4.07, "relaxation_energy_eV": 1.42, "mean_phonon_energy_meV": 68, "huang_rhys_factor": null, "classical_barrier_to_nonradiative_capture_eV": 1.24, "emission_peak_if_radiative_eV": 2.65, "emission_width_at_300_K_eV": 0.78}}, "structure": {"cell": {"a": 13.753, "b": 9.877, "c": 9.982}, "sites": [["Lu", "8d", 0.1183, 0.2492, 0.0338], ["Mo", "4c", 0, 0.974, 0.25], ["Mo", "8d", 0.1439, 0.3939, 0.383], ["O", "8d", 0.0312, 0.3221, 0.4268], ["O", "8d", 0.0602, 0.1286, 0.8682], ["O", "8d", 0.0858, 0.0778, 0.1684], ["O", "8d", 0.1399, 0.4298, 0.9102], ["O", "8d", 0.1668, 0.3616, 0.2122], ["O", "8d", 0.2364, 0.3216, 0.4826]], "relaxed_in": "r²SCAN", "starting_structure": "a calculated one from the Materials Project"}, "ground_state": {"method": "r²SCAN", "program": "our DFT code", "energy_above_hull_meV_per_atom": 0, "magnetic_order": "none"}, "notes_on_the_results": {"notes": ["Charges from +1 to −1 were calculated, in a supercell of 68 atoms whose images lie 9.9 Å apart. There, at one mean-value k-point, away from Γ, VASP relaxed 15 defect structures with PBEsol, and then, with r²SCAN, the best at each charge that the defect held. A relaxation stops, often at its first step in the second functional, once it is predicted to gain under 4 meV more in the first or 8 meV in the second, and that gain is counted. One that runs out of steps may have up to 50 meV left. The size correction (after Kumagai and Oba) uses a static permittivity of 6.7 to 7.3 by axis. Of three sites it is on the one that is lowest at a charge of +1, by 0.01 and 0.06 eV in PBEsol. Its other charges were started only there, and on another site its levels may differ. Of the six sites that O has, only three were calculated.", "Aligned by the mean electrostatic potential, HSE06's valence-band top lies 0.72 eV below r²SCAN's, and its conduction-band bottom 0.37 eV above r²SCAN's, whose gap is 4.39 eV with the supercell's settings. Unless it is said below, a deep level stays put while those edges move, so its depth changes by that edge's shift.", "At a charge of +1, it has 1 Mo at 1.90 Å and 1 Lu at 2.32 Å, where O had 1 Mo at 1.76 Å and 1 Lu at 2.18 Å. At a charge of 0, with one unpaired electron and 83% of the atoms' spin on one Mo, it has 1 Mo at 2.01 Å and 1 Lu at 2.22 Å, where O had 1 Mo at 1.76 Å and 1 Lu at 2.18 Å, and lies 0.4 Å off the site. At a charge of −1, with two unpaired electrons and 64% of the atoms' spin on one Mo, it has 1 Mo at 2.04 Å and 1 Lu at 2.17 Å, where O had 1 Mo at 1.76 Å and 1 Lu at 2.18 Å, and lies 0.4 Å off the site.", "At a charge of 0 the defect can capture a hole from the valence-band top, which frees 4.07 eV. The atoms then move, by 5.4 amu^½ Å in mass-weighted distance, and give 1.42 eV to phonons, so the emission peaks at 2.65 eV. Of that relaxation, 0.32 eV is the correction for the cell's size, mostly for the ions' polarisation beyond it. The motion and its forces are only those within the cell. By the forces that set off that motion, the phonons' mean energy is 68 meV, and so the Huang–Rhys factor is 21. That makes the band 0.73 eV wide at half its height in the cold, and 0.78 eV at 300 K. The two states' parabolas cross 1.2 eV up, which is the classical barrier to capture without light. Any error in HSE06's gap passes into these energies. Stiff modes rule the phonons' mean energy, and far softer ones the atoms' motion, so that Huang–Rhys factor can't be trusted. The hole is taken from its band's edge, though by this method it first traps itself in this crystal, by 0.65 eV, which would lower the zero-phonon line by as much. In our tests in GaN, this method's emission peaks were 0.15 to 0.9 eV too low.", "The spin isn't settled, since with no unpaired electrons the charge of −1 lies only about 0.10 eV higher than with two.", "At a charge of −1, but for the move of the conduction-band bottom to HSE06's, electrons are bound hardly more deeply than in the perfect crystal, if at all, and may lie on the host. So that charge isn't counted. Whether a charge more negative than 0 is stable isn't known, since that turns on an energy that this method can't give.", "These numbers aren't settled, and are only for information. With the Fermi level at the valence-band top, the formation energy came out at 7.25 eV at a charge of −1. Counted from the valence-band top, the runs put the level (0/−1) at 5.29 eV.", "F₂ and O₂ are taken as no richer than at 1000 K and 1 bar, and all else is at 0 K. With the Fermi level less than 2.12 eV above the valence-band top its energy is below zero, so it would form until it had pushed the Fermi level back."], "on_the_method": {"known_error": "Twenty donors' levels were 0.15 eV from measured ones on average, but the seven deeper than 0.1 eV were 0.4 off and the worst 1.4; formation energies were 0.5 eV off for Schottky and Frenkel pairs, nearly all in halides, and a like calculation of neutral oxygen vacancies was 0.8 eV off."}}, "run_times": {"this_property": ["Our DFT code, r²SCAN single point (68 atoms, 8 k-points): 43 s on 4 vCPUs (Intel Xeon 6975P-C).", "Our DFT code, HSE06 single point with band energies (68 atoms, 4 k-points, bands at 4 k-points): 17 min on 32 vCPUs (AMD EPYC).", "Our DFT code, r²SCAN single point with band energies (68 atoms, 3×3×3 k-mesh, bands at 4 k-points): 2.1 min on 4 vCPUs (Intel Xeon Platinum 8259CL).", "Our DFT code, r²SCAN DFPT Γ-point phonons, permittivity and Born charges with their ground state (68 atoms, 8 k-points, further k-points of its own for the field's response): 8.0 min on 16 vCPUs (AMD EPYC).", "pydefect, finite-size charge corrections, 17 runs: 2 to 3 s each on 4 vCPUs, summing to 36 s.", "Its runs, timed or not, include those on the perfect crystal, and any on an element, but not those behind its hull of competing phases."]}}